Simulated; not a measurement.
{"material": "amorphous SiO₂/largely crystalline HfO₂ with an oxide layer of Bi, at 10.9×10¹⁴ cations/cm²", "family": "thinner and thicker dipole layers between amorphous silica and largely crystalline hafnia", "design": {"dopant": "Bi", "codopant": null, "share": 50, "cations": 12}, "added_cations_1e14_per_cm2": {"Bi": 10.88}, "method": "Learned potentials made this structure. NEP89 quenched the two films, and PET-MAD relaxed them, and then, with every mass set to 25 u, melted the middle of the stack at 5000 K, held it at 3200 K for 4.5 ps, cooled it to 1400 K in 9 ps and then to 100 K, and relaxed it. r²SCAN at 500 eV (PAW, Γ point, dipole correction) then relaxed it for up to 12 steps, towards 0.12 eV/Å. Atoms tagged 0 stayed where the potentials put them, and those tagged 2 moved as one body. The undoped stacks' and crystalline oxides' values were calculated beforehand in the DFT code, with the same PAW files. A threshold shift is the vacuum step of a blank, which is the same stack with a layer of HfO₂, less this stack's. The blank's layer has as many cations as this one. What HSE06 adds to the blank is taken from a blank with eight. No cell was tested for whether bonds still join the silica to the hafnia.", "check_against_measurements": "At this dose the method failed its check. With La, Al and Y, mean shifts from the blank were 0.37 V off, where predicting no shift gives 0.29, though the three came out in the measured order. From the stack with no layer, which wasn't the check's zero, they were 0.20 V off. The measured values were interpolated or scaled from other doses, and the other elements and quantities are unchecked at this one. No measured shift was compared for Bi.", "limits": "There is no silicon channel, gate metal or fixed charge, and the layer was put at the interface by hand. The potentials have no explicit long-range electrostatics. PET-MAD's energies favour large dipoles more than r²SCAN's do, so it probably exaggerates differences between layers. The slab's free faces can set its gap. The melt's height is fixed by an assumed volume for each oxide, which the added thickness mostly repeats.", "note": "This is one small glass. Its step scatters from glass to glass by 0.6 to 1.2 V, depending on the layer, so only the mean of many is a prediction. A state's shares are as the DFT code divides it among the atoms, and another division would give other shares.", "zero_of_the_shifts": "The blank only adds HfO₂ to HfO₂, which should shift nothing, yet its vacuum step lies 0.41 ± 0.05 V from that of the stack with no layer, for an unknown cause. So the zero of these shifts is unsure by about that much, and those from the blank were mostly more negative than the measured ones.", "threshold_shift_of_all_cells_V": {"mean": -0.987, "standard_error": 0.062, "cells": 127, "mean_from_the_stack_with_no_layer": -0.577}, "r2SCAN": {"vacuum_step_hafnia_less_silica_eV": 0.421, "slab_gap_eV": 2.886, "highest_filled_state_shares": {"Si": 0.0, "O": 0.78, "Hf": 0.04, "Bi": 0.18}, "lowest_empty_state_shares": {"Si": 0.02, "O": 0.42, "Hf": 0.01, "Bi": 0.55}, "threshold_shift_V": -2.079, "largest_force_left_eV_per_angstrom": 0.113, "dopants": {"Bi": {"effective_coordination_number": 3.66, "oxygen_bond_angstrom": 2.188, "share_of_its_oxygens_on_Si": 0.3, "share_of_its_oxygens_on_Hf": 0.52}}, "Si_O_Si_bridges": 42, "oxygens_on_one_Si": 11, "O_O_bonds": 0}, "structure_from_the_learned_potentials": {"cell_angstrom": [10.5, 10.5, 31.0], "elements": "Si O Si Si Si O O O O Si O O Si O O O O O Si O O Si O O Si Si O Si O Si O O O O Si O O Si O Si O O O Si Si O Si Si Si O Si O O O Si O O O O O O O O Si O O O O O Si O O Hf O Hf O O O O O O Hf O O O Hf Hf O Hf O O Hf Hf Hf O O Hf O Hf O O Hf Hf Hf O Hf O O O Hf O O Hf Hf Hf O O O O O O Hf O O Hf O O O O O O O O O O Hf O O Hf Hf O O O O O Bi O O O O O Bi Bi O O O O Bi O O Bi O O Bi Bi Bi Bi O Bi O O O Bi Bi", "tags": "000010011100010000011100110110011101101110000110110000111001101111001000221212122212212122222111211121122122221122122121122111222221111112111111111111111111111111111111111111", "positions_angstrom": [[8.664, 9.329, 6.138], [10.185, 8.838, 6.077], [7.684, 6.596, 5.991], [7.259, 2.282, 8.417], [5.041, 9.095, 11.619], [2.057, 10.131, 6.059], [5.978, 1.662, 7.623], [2.504, 5.821, 11.279], [10.116, 3.136, 16.595], [2.738, 2.34, 9.024], [9.453, 3.037, 5.144], [3.985, 9.291, 7.534], [4.941, 5.082, 6.164], [10.196, 0.041, 9.162], [10.035, 4.465, 7.393], [1.264, 8.725, 8.123], [8.048, 9.364, 7.658], [1.68, 3.224, 8.19], [7.469, 8.053, 8.458], [9.555, 10.348, 16.866], [3.552, 7.337, 9.359], [5.166, 0.788, 13.84], [6.226, 5.941, 5.648], [8.746, 0.332, 5.528], [5.177, 4.374, 9.109], [3.83, 6.53, 10.74], [8.416, 2.32, 7.302], [9.185, 0.75, 10.267], [4.07, 3.205, 9.327], [5.539, 1.998, 6.078], [4.389, 0.881, 5.807], [4.587, 4.605, 13.643], [1.526, 9.296, 10.83], [7.838, 1.362, 9.616], [3.386, 0.126, 6.849], [2.118, 1.787, 10.417], [0.46, 5.037, 9.778], [2.026, 5.938, 6.012], [8.843, 10.133, 11.355], [8.1, 8.688, 11.499], [6.663, 3.672, 9.083], [6.88, 1.986, 5.155], [7.811, 8.13, 5.39], [4.512, 8.522, 8.836], [0.859, 4.606, 8.307], [10.014, 1.96, 10.937], [0.999, 2.137, 11.555], [1.22, 8.806, 6.501], [1.007, 5.197, 11.284], [4.99, 5.4, 10.381], [9.922, 4.499, 5.764], [8.8, 5.603, 5.369], [1.813, 5.718, 7.613], [5.887, 7.891, 8.317], [8.254, 7.002, 18.342], [1.202, 3.707, 11.897], [8.593, 6.977, 19.983], [4.932, 5.23, 7.768], [3.539, 5.602, 5.546], [10.436, 5.99, 12.101], [1.182, 1.398, 12.961], [0.9, 5.006, 5.248], [6.587, 9.013, 11.924], [0.89, 9.507, 9.461], [8.034, 8.047, 9.972], [4.768, 9.543, 10.079], [4.967, 3.49, 5.854], [1.839, 7.519, 5.759], [4.509, 10.23, 12.653], [8.409, 1.913, 5.731], [7.998, 6.759, 7.606], [3.024, 1.074, 8.092], [6.254, 5.255, 24.33], [7.366, 3.505, 24.039], [4.564, 10.466, 21.674], [10.087, 0.003, 23.842], [0.83, 6.96, 20.246], [7.697, 1.756, 25.853], [5.936, 6.95, 20.214], [4.888, 1.752, 25.805], [10.086, 3.498, 23.838], [3.59, 0.002, 25.428], [3.169, 3.416, 20.259], [2.118, 0.002, 24.036], [7.368, 0.007, 24.04], [1.89, 8.785, 20.446], [1.002, 1.752, 24.319], [3.46, 5.36, 21.796], [1.004, 8.752, 24.321], [2.446, 8.753, 25.851], [2.445, 1.755, 25.845], [8.842, 3.502, 25.426], [1.004, 5.251, 24.32], [9.854, 3.543, 21.699], [1.576, 8.954, 18.286], [0.714, 1.832, 22.178], [6.255, 8.756, 24.328], [0.676, 0.019, 20.344], [9.92, 6.969, 21.736], [1.974, 10.318, 15.928], [4.838, 0.005, 23.845], [4.58, 7.08, 21.764], [2.036, 5.212, 20.35], [8.841, 0.005, 25.428], [7.699, 5.253, 25.856], [1.944, 1.748, 20.498], [10.14, 1.753, 25.798], [4.888, 5.254, 25.804], [2.116, 7.002, 24.038], [6.252, 1.756, 24.329], [8.731, 1.755, 21.84], [2.816, 5.35, 18.423], [3.591, 7.001, 25.43], [3.588, 3.502, 25.428], [9.754, 10.468, 21.734], [10.085, 7.001, 23.838], [4.888, 8.752, 25.801], [3.383, 8.798, 21.961], [2.445, 5.252, 25.85], [1.878, 1.631, 18.377], [5.924, 1.774, 22.119], [8.844, 7.003, 25.429], [7.698, 8.759, 25.855], [7.229, 8.261, 18.316], [4.581, 3.5, 21.732], [7.828, 4.75, 13.876], [4.837, 7.003, 23.845], [10.14, 5.25, 25.795], [4.837, 3.503, 23.846], [2.117, 3.504, 24.033], [10.14, 8.748, 25.797], [8.486, 10.33, 20.069], [0.706, 8.712, 22.171], [5.975, 8.725, 22.181], [0.705, 3.572, 20.158], [7.23, 8.784, 20.453], [0.735, 5.236, 22.175], [7.366, 7.006, 24.045], [7.237, 5.199, 20.517], [2.923, 0.007, 17.762], [4.554, 1.153, 17.327], [8.689, 5.32, 21.97], [5.98, 5.255, 22.209], [3.401, 7.343, 19.981], [1.011, 5.24, 14.744], [2.269, 10.314, 13.802], [7.455, 5.562, 18.278], [9.485, 7.068, 17.334], [3.438, 1.651, 21.917], [6.129, 1.935, 13.289], [7.566, 2.08, 17.531], [6.249, 10.402, 17.052], [7.208, 1.773, 20.265], [4.372, 7.615, 11.828], [8.735, 7.84, 12.657], [8.681, 8.657, 21.932], [5.798, 3.769, 20.119], [4.065, 3.346, 17.88], [3.676, 1.368, 14.262], [5.83, 10.362, 14.96], [0.903, 4.81, 16.82], [4.435, 9.018, 17.542], [2.644, 3.643, 16.252], [6.276, 3.975, 12.648], [4.615, 6.998, 18.273], [2.72, 3.715, 14.13], [0.31, 8.756, 16.6], [5.838, 10.236, 20.115], [7.521, 4.02, 16.583], [5.487, 4.261, 16.62], [8.5, 3.66, 20.11], [3.179, 10.463, 19.95], [9.426, 6.217, 13.878], [9.822, 1.612, 18.009]]}, "structure_after_r2SCAN": {"cell_angstrom": [10.5, 10.5, 31.0], "elements": "Si O Si Si Si O O O O Si O O Si O O O O O Si O O Si O O Si Si O Si O Si O O O O Si O O Si O Si O O O Si Si O Si Si Si O Si O O O Si O O O O O O O O Si O O O O O Si O O Hf O Hf O O O O O O Hf O O O Hf Hf O Hf O O Hf Hf Hf O O Hf O Hf O O Hf Hf Hf O Hf O O O Hf O O Hf Hf Hf O O O O O O Hf O O Hf O O O O O O O O O O Hf O O Hf Hf O O O O O Bi O O O O O Bi Bi O O O O Bi O O Bi O O Bi Bi Bi Bi O Bi O O O Bi Bi", "tags": "000010011100010000011100110110011101101110000110110000111001101111001000221212122212212122222111211121122122221122122121122111222221111112111111111111111111111111111111111111", "positions_angstrom": [[8.664, 9.329, 6.138], [10.185, 8.838, 6.077], [7.684, 6.596, 5.991], [7.259, 2.282, 8.417], [5.039, 9.099, 11.621], [2.057, 10.131, 6.059], [5.978, 1.662, 7.623], [2.508, 5.816, 11.274], [10.099, 3.09, 16.594], [2.734, 2.336, 9.032], [9.453, 3.037, 5.144], [3.985, 9.291, 7.534], [4.941, 5.082, 6.164], [10.206, 0.047, 9.153], [10.035, 4.465, 7.393], [1.264, 8.725, 8.123], [8.048, 9.364, 7.658], [1.68, 3.224, 8.19], [7.469, 8.053, 8.458], [9.488, 10.324, 16.902], [3.558, 7.329, 9.35], [5.173, 0.773, 13.864], [6.226, 5.941, 5.648], [8.746, 0.332, 5.528], [5.174, 4.374, 9.114], [3.83, 6.53, 10.741], [8.416, 2.32, 7.302], [9.193, 0.746, 10.268], [4.069, 3.203, 9.32], [5.539, 1.998, 6.078], [4.389, 0.881, 5.807], [4.638, 4.613, 13.654], [1.503, 9.242, 10.831], [7.846, 1.361, 9.608], [3.386, 0.126, 6.849], [2.115, 1.766, 10.411], [0.467, 5.034, 9.777], [2.026, 5.938, 6.012], [8.854, 10.113, 11.335], [8.106, 8.67, 11.492], [6.663, 3.676, 9.064], [6.88, 1.986, 5.155], [7.811, 8.13, 5.39], [4.512, 8.522, 8.836], [0.859, 4.606, 8.307], [10.022, 1.95, 10.94], [1.01, 2.117, 11.568], [1.22, 8.806, 6.501], [1.014, 5.18, 11.291], [4.991, 5.399, 10.378], [9.922, 4.499, 5.764], [8.8, 5.603, 5.369], [1.813, 5.718, 7.613], [5.887, 7.891, 8.317], [8.148, 6.993, 18.358], [1.226, 3.688, 11.884], [8.492, 6.979, 19.992], [4.932, 5.23, 7.768], [3.539, 5.602, 5.546], [10.435, 5.959, 12.109], [1.192, 1.366, 12.96], [0.9, 5.006, 5.248], [6.592, 9.019, 11.877], [0.879, 9.494, 9.467], [8.052, 8.033, 9.958], [4.749, 9.545, 10.076], [4.967, 3.49, 5.854], [1.839, 7.519, 5.759], [4.524, 10.215, 12.671], [8.409, 1.913, 5.731], [7.998, 6.759, 7.606], [3.024, 1.074, 8.092], [6.116, 5.251, 24.352], [7.228, 3.501, 24.062], [4.442, 10.454, 21.7], [9.949, -0.001, 23.864], [0.718, 6.954, 20.27], [7.558, 1.752, 25.876], [5.818, 6.942, 20.22], [4.749, 1.748, 25.828], [9.948, 3.494, 23.86], [3.452, -0.002, 25.451], [3.038, 3.409, 20.304], [1.98, -0.002, 24.059], [7.229, 0.003, 24.062], [1.777, 8.767, 20.472], [0.864, 1.748, 24.341], [3.328, 5.363, 21.819], [0.866, 8.748, 24.344], [2.307, 8.749, 25.874], [2.307, 1.751, 25.867], [8.704, 3.498, 25.449], [0.866, 5.247, 24.342], [9.722, 3.532, 21.72], [1.512, 8.93, 18.295], [0.584, 1.827, 22.19], [6.117, 8.752, 24.35], [0.559, 0.001, 20.361], [9.798, 6.967, 21.761], [1.912, 10.317, 15.953], [4.7, 0.001, 23.868], [4.461, 7.072, 21.786], [1.901, 5.195, 20.387], [8.703, 0.001, 25.451], [7.56, 5.249, 25.878], [1.822, 1.736, 20.529], [10.001, 1.749, 25.82], [4.75, 5.25, 25.826], [1.978, 6.998, 24.06], [6.113, 1.752, 24.351], [8.604, 1.742, 21.864], [2.691, 5.303, 18.43], [3.452, 6.997, 25.452], [3.45, 3.498, 25.451], [9.634, 10.456, 21.756], [9.947, 6.997, 23.86], [4.75, 8.748, 25.824], [3.257, 8.785, 21.98], [2.307, 5.248, 25.872], [1.767, 1.62, 18.393], [5.8, 1.776, 22.128], [8.706, 6.999, 25.452], [7.56, 8.755, 25.877], [7.111, 8.243, 18.327], [4.456, 3.501, 21.758], [7.872, 4.732, 13.852], [4.699, 6.999, 23.867], [10.002, 5.246, 25.817], [4.699, 3.499, 23.868], [1.979, 3.5, 24.055], [10.002, 8.744, 25.82], [8.365, 10.329, 20.084], [0.579, 8.709, 22.187], [5.852, 8.71, 22.196], [0.569, 3.559, 20.172], [7.117, 8.777, 20.476], [0.608, 5.225, 22.182], [7.228, 7.002, 24.067], [7.118, 5.199, 20.54], [2.848, 0.003, 17.807], [4.484, 1.153, 17.392], [8.56, 5.324, 21.991], [5.85, 5.256, 22.224], [3.292, 7.32, 19.988], [1.037, 5.19, 14.708], [2.277, 10.303, 13.872], [7.348, 5.55, 18.302], [9.358, 7.057, 17.318], [3.313, 1.632, 21.942], [6.124, 1.918, 13.283], [7.522, 2.052, 17.504], [6.184, 10.404, 17.112], [7.087, 1.764, 20.281], [4.378, 7.614, 11.821], [8.714, 7.805, 12.647], [8.552, 8.646, 21.957], [5.656, 3.79, 20.128], [3.991, 3.338, 17.944], [3.684, 1.348, 14.292], [5.825, 10.357, 14.996], [0.878, 4.762, 16.815], [4.354, 9.013, 17.572], [2.618, 3.606, 16.251], [6.306, 3.956, 12.66], [4.524, 7.0, 18.293], [2.764, 3.709, 14.147], [0.226, 8.731, 16.632], [5.719, 10.217, 20.138], [7.46, 3.995, 16.623], [5.423, 4.185, 16.642], [8.361, 3.645, 20.136], [3.071, 10.455, 19.971], [9.444, 6.192, 13.895], [9.771, 1.59, 18.031]]}, "run_times": ["melt and quench of 2 cells with the learned potential PET-MAD, 64 runs (174 atoms): 2,103 to 5,799 s each on 4 vCPUs (AMD EPYC, Intel Xeon).", "r²SCAN relaxation, 127 runs (174 atoms): 125 to 728 s each on 16 vCPUs (AMD EPYC, Intel Xeon).", "HSE06 single point, 4 runs (174 atoms): 515 to 901 s each on 16 vCPUs (AMD EPYC)."]}